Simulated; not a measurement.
{"formula": "In2O(PO4)", "space_group": "P-1", "property": "point defect", "of": {"defect": "interstitial H"}, "method": {"name": "HSE06 supercell at one k-point, with the atoms held where r²SCAN left them after a search in PBEsol, and corrected for its size", "program": "VASP 6.6.1, with our DFT code for the band gap and the permittivities, and pydefect 0.10.1 for the correction", "known_error": "This sort of defect wasn't checked systematically, but donors' levels deeper than 0.1 eV were 0.3 eV from measured ones on average, and anion vacancies' 0.5 eV."}, "notes": ["Charges from +1 to −1 were calculated, in a supercell of 80 atoms whose images lie 10.5 Å apart. There, at one mean-value k-point, away from Γ, VASP relaxed 15 defect structures with PBEsol, and then, with r²SCAN, the best at each charge that the defect held. A relaxation stops, often at its first step in the second functional, once it is predicted to gain under 4 meV more in the first or 8 meV in the second, and that gain is counted. One that runs out of steps may have up to 50 meV left. The size correction (after Kumagai and Oba) uses a static permittivity of 11.3 to 13.2 by axis.", "Only its likeliest places were calculated, so a lower one may have been missed. Only the nearest neighbours are listed, so longer bonds may be left out.", "The remaining notes are on the crystal's structure and ground state.", "The gap in r²SCAN is typically 20 to 30% too narrow, by our tests."], "caution": "Some of these results are doubtful; see the notes after them.", "structure": {"cell": {"a": 5.259, "b": 6.368, "c": 6.832, "alpha": 107.64, "beta": 109.26, "gamma": 95.76}, "sites": [["In", "2i", 0.0693, 0.2878, 0.0127], ["In", "2i", 0.3332, 0.8689, 0.7297], ["P", "2i", 0.334, 0.3195, 0.6042], ["O", "2i", 0.1014, 0.3064, 0.3896], ["O", "2i", 0.2085, 0.1752, 0.7112], ["O", "2i", 0.2559, 0.9865, 0.0359], ["O", "2i", 0.4216, 0.7674, 0.4375], ["O", "2i", 0.4434, 0.5639, 0.7749]], "relaxed_in": "r²SCAN", "starting_structure": "a measured one from the Crystallography Open Database"}, "values": {"host_band_gap_eV": 3.35, "stable_charges": [1, 0], "further_charges_may_be_stable": true, "transition_levels": [{"charges": "+1/0", "above_valence_band_eV": 3.03, "below_conduction_band_eV": 0.32}]}, "ground_state": {"method": "r²SCAN", "program": "our DFT code", "energy_above_hull_meV_per_atom": 0, "magnetic_order": "none"}, "notes_on_the_results": {"notes": ["VASP then ran HSE06 on four of the defect's structures and on the perfect cell, with the atoms held. Those are the states that were stable in r²SCAN or might become so, and the hybrid hasn't tested any other charge. The valence-band top is the perfect cell's highest level, moved by r²SCAN's step from its k-point to the true top, and the gap of 3.3 eV is HSE06's by our DFT code.", "As the Fermi level rises through the gap, the defect's charge goes from +1 to 0. (+1/0) lies 3.03 eV above the valence-band top and 0.32 eV below the conduction-band bottom. No negative state was found to be stable in the gap (but no starting structure put a second electron into the first one's distortion).", "Counting from the valence-band top, the study from r²SCAN's energies, in the same gap, has (+1/0) at 2.79 eV. That study's energy at a charge of 0 isn't plain r²SCAN's, whose self-interaction tends to spread a carrier. The trapped electron's energy is taken from its orbital, as calculated in the same structure without that carrier. Not all of that study's levels are settled.", "At a charge of +1, it has 1 O at 1.00 Å. At a charge of 0, with one unpaired electron and 55% of the atoms' spin on two In, it has 2 In at 1.78 Å.", "With self-interaction taken out, the study in r²SCAN traps an electron 0.55 eV from the conduction-band bottom, at a charge of 0. Methods can differ by half an eV or more on such a carrier, even on one structure.", "HSE06 often makes so wide a gap too narrow, by a few tenths of an eV or, in the widest, by over 2 eV, so levels may lie further from one edge or both than is given, and one just inside the true gap may be missed."]}, "run_times": {"this_property": ["Our DFT code, r²SCAN single point (16 atoms, 48 k-points): 12 s on 4 vCPUs (AMD EPYC).", "Our DFT code, HSE06 single point with band energies (16 atoms, 48 k-points, bands at 2 k-points): 2.2 min on 16 vCPUs (AMD EPYC).", "Our DFT code, r²SCAN single point with band energies (16 atoms, 120 k-points, bands at 4 k-points): 8 s on 16 vCPUs (AMD EPYC).", "Our DFT code, r²SCAN DFPT Γ-point phonons, permittivity and Born charges with their ground state (16 atoms, 80 k-points, further k-points of its own for the field's response): 50 s on 16 vCPUs (AMD EPYC).", "pydefect, finite-size charge corrections, 21 runs: 2 to 5 s each on 4 vCPUs, summing to 52 s.", "Its runs, timed or not, include those on the perfect crystal, and the semilocal search for the defect's structures."]}}